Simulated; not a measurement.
{"material": "amorphous La₀.₅Tb₀.₅O₁.₀₉N₀.₂₇ on Si", "family": "amorphous insulators on silicon, germanium and other cubic channels", "design": {"channel": "Si", "host": "Tb", "guest": "La", "share": 0.5, "nitrogen": 0.2}, "what": "one periodic stack of amorphous La₀.₅Tb₀.₅O₁.₀₉N₀.₂₇ and Si(001), with two interfaces", "formula": "La23Tb23N16O61Si88", "method": "A stack is periodic, with two abrupt interfaces on Si(001), and has no native oxide, interlayer, hydrogen or fixed charge. The insulator has just enough extra anions to take the electrons of the faces' cut bonds. The insulator was melted and quenched between the faces by the learned potential PET-MAD, with every mass set to 25 u, under restraints that keep the channel whole, its back bonds free of anions, the anions apart and the film unpolarised. Then r²SCAN relaxed it for up to about eight steps at one k-point, with the channel's inner planes held, and lined up the two sides by the potentials at their atoms. The insulator's edges are medians over 6 cells of the glass alone, which PET-MAD quenched and r²SCAN relaxed. They are from PBE0 with 1/ε∞ of exact exchange, in one snapshot of PET-MAD's zero-point and 300 K vibrations. The channel's edges are HSE06's at r²SCAN's lattice, with the valence edge raised as spin–orbit coupling raises r²SCAN's. The code is our DFT code, but for the channel's lattice and spin–orbit shift and the glass's ε∞, which are VASP's.", "check_against_measurements": {"summary": "This method failed its check, against internal photoemission from one group on 12 channels and photoemission from seven groups on silicon. Between channels, a change in the insulator's conduction edge over the channel's valence edge was 0.68 eV off (root mean square), where 0.5 was allowed and predicting no change gives 0.70. A change of insulator was 0.69 eV off for electrons, against 0.64, and 0.87 for holes, against 0.92. Without silica, both were about twice as far off as predicting no change. Against internal photoemission, the conduction edges of insulators other than silica lay 0.5 eV too low on silicon, on average, and 0.5 eV too high on germanium. Barriers for holes were 0.7 eV too high on average, and Al₂O₃'s and HfO₂'s on silicon 0.9 to 2.3 eV too high. Nine of the alloy channels weren't compared, SiGe among them. The channel's gap, which the barrier for electrons subtracts, is unchecked, as are the density, the permittivity and the bonds.", "properties": {}}, "known_limit": "Where our DFT code holds a lanthanide's 4f shell in the core, it uses pslibrary's PAW files with an added f projector. That projector was set by agreement with VASP, so a repeat in VASP isn't wholly independent.", "caveats": ["The potential feels no long-range field, and it sets where the ions near the interface end up, and so the interface's dipole. Melting eight pairs again in r²SCAN moved their mean barriers by up to 0.7 eV, and the standard errors leave that out.", "A stack has a gap if r²SCAN gives it over 0.3 eV at its one k-point. The others are averaged in, and the mean is unsound if they are the majority.", "The learned potential treated Tb as Y. DFT has Tb with its 4f shell in the core, so the edges leave out any 4f levels.", "By our own rule, a cell is partly crystallised if its cations' strongest Bragg peak is over half a perfect crystal's. Glassy ones have 0.15 to 0.4 of it, and some lie between.", "The hybrid's gaps of these glasses can miss those of real films by about 2 eV either way. Silica's is 9.9 eV against a measured 8.9 (Afanas'ev and Stesmans, 2000)."], "against_photoemission": "This very pair wasn't compared. In the check's AlLaO₃ on Si, the insulator's conduction edge over the channel's valence edge is within 0.1 eV of one group's measured value, and the barrier for holes is 0.36 eV above what follows from that group's gap of the insulator. In the check's LaLuO₃ on Si, the insulator's conduction edge over the channel's valence edge is 0.12 eV below one group's measured value, and the barrier for holes is 0.21 eV above what follows from that group's gap of the insulator. In the check's LaScO₃ on Si, the insulator's conduction edge over the channel's valence edge is 0.18 eV below one group's measured value, and the barrier for holes is within 0.1 eV of what follows from that group's gap of the insulator. Nitrogen moves the valence edge, and this design may miss by another amount.", "this_stack": {"electron_barrier_ev": 0.637, "hole_barrier_ev": 1.655, "r2scan_gap_at_one_k_point_ev": 1.194}, "mean_of_all_stacks": {"electron_barrier_ev": 1.072, "hole_barrier_ev": 1.227, "percent_with_a_gap": 80.0}, "partly_crystallised": false, "strongest_bragg_peak_of_the_cations": 0.243, "mean_atom_of_the_channel_faces": {"bonds_to_insulator_anions": 2.0, "bonds_to_insulator_cations": 0.0, "bonds_along_the_face": 0.0, "share_with_under_four_bonds": 0.0}, "largest_force_left_ev_angstrom": 0.073, "quench_ps": 13.8, "structure_from_learned_potential": {"lattice_angstrom": [[10.88, 0.0, 0.0], [0.0, 10.88, 0.0], [0.0, 0.0, 33.338]], "sites_fractional": [["Si", 0.0342, 0.0173, 0.4105], ["Si", 0.2434, 0.2293, 0.4072], ["Si", 0.9756, 0.4848, 0.4119], ["Si", 0.2671, 0.7693, 0.4104], ["Si", 0.4823, 0.9781, 0.4101], ["Si", 0.7807, 0.2747, 0.4119], ["Si", 0.532, 0.5244, 0.4056], ["Si", 0.7314, 0.7402, 0.4033], ["Si", 0.1255, 0.3779, 0.3707], ["Si", 0.3835, 0.1234, 0.3674], ["Si", 0.1304, 0.8755, 0.367], ["Si", 0.3758, 0.6257, 0.3693], ["Si", 0.6392, 0.3771, 0.3675], ["Si", 0.88, 0.1236, 0.3719], ["Si", 0.6204, 0.8792, 0.3654], ["Si", 0.8767, 0.6237, 0.3671], ["Si", 0.0013, 0.2504, 0.3284], ["Si", 0.2538, 0.0019, 0.326], ["Si", 0.0015, 0.7515, 0.327], ["Si", 0.25, 0.5002, 0.3283], ["Si", 0.5056, 0.2541, 0.3276], ["Si", 0.7536, 0.0042, 0.3279], ["Si", 0.4971, 0.7497, 0.326], ["Si", 0.7536, 0.5023, 0.3251], ["Si", 0.125, 0.125, 0.2856], ["Si", 0.375, 0.375, 0.2856], ["Si", 0.125, 0.625, 0.2856], ["Si", 0.375, 0.875, 0.2856], ["Si", 0.625, 0.125, 0.2856], ["Si", 0.875, 0.375, 0.2856], ["Si", 0.625, 0.625, 0.2856], ["Si", 0.875, 0.875, 0.2856], ["Si", 0.0, 0.0, 0.2448], ["Si", 0.25, 0.25, 0.2448], ["Si", 0.0, 0.5, 0.2448], ["Si", 0.25, 0.75, 0.2448], ["Si", 0.5, 0.0, 0.2448], ["Si", 0.75, 0.25, 0.2448], ["Si", 0.5, 0.5, 0.2448], ["Si", 0.75, 0.75, 0.2448], ["Si", 0.125, 0.375, 0.204], ["Si", 0.375, 0.125, 0.204], ["Si", 0.125, 0.875, 0.204], ["Si", 0.375, 0.625, 0.204], ["Si", 0.625, 0.375, 0.204], ["Si", 0.875, 0.125, 0.204], ["Si", 0.625, 0.875, 0.204], ["Si", 0.875, 0.625, 0.204], ["Si", 0.0, 0.25, 0.1632], ["Si", 0.25, 0.0, 0.1632], ["Si", 0.0, 0.75, 0.1632], ["Si", 0.25, 0.5, 0.1632], ["Si", 0.5, 0.25, 0.1632], ["Si", 0.75, 0.0, 0.1632], ["Si", 0.5, 0.75, 0.1632], ["Si", 0.75, 0.5, 0.1632], ["Si", 0.125, 0.125, 0.1224], ["Si", 0.375, 0.375, 0.1224], ["Si", 0.125, 0.625, 0.1224], ["Si", 0.375, 0.875, 0.1224], ["Si", 0.625, 0.125, 0.1224], ["Si", 0.875, 0.375, 0.1224], ["Si", 0.625, 0.625, 0.1224], ["Si", 0.875, 0.875, 0.1224], ["Si", 0.0018, 0.9986, 0.0816], ["Si", 0.2502, 0.25, 0.0794], ["Si", 0.9992, 0.5007, 0.0794], ["Si", 0.2502, 0.7499, 0.0819], ["Si", 0.4975, 0.0018, 0.0804], ["Si", 0.7451, 0.2549, 0.0816], ["Si", 0.4946, 0.5037, 0.0803], ["Si", 0.7462, 0.7537, 0.0806], ["Si", 0.1261, 0.374, 0.037], ["Si", 0.372, 0.1222, 0.0376], ["Si", 0.1318, 0.8776, 0.0411], ["Si", 0.3685, 0.6279, 0.0383], ["Si", 0.6155, 0.3774, 0.0393], ["Si", 0.8746, 0.1268, 0.0433], ["Si", 0.6183, 0.8744, 0.0382], ["Si", 0.8722, 0.6336, 0.0393], ["Si", 0.9709, 0.2663, 0.0001], ["Si", 0.2677, 0.9756, 0.9949], ["Si", 0.0243, 0.7402, 0.0007], ["Si", 0.2208, 0.5289, 0.9954], ["Si", 0.5116, 0.2327, 0.9959], ["Si", 0.7317, 0.027, 0.0031], ["Si", 0.4653, 0.7753, 0.9958], ["Si", 0.7632, 0.4848, 0.0014], ["O", 0.418, 0.0366, 0.8865], ["O", 0.2121, 0.7428, 0.4547], ["Tb", 0.8708, 0.5862, 0.8365], ["O", 0.9969, 0.2199, 0.9522], ["N", 0.175, 0.2286, 0.8725], ["Tb", 0.3066, 0.4805, 0.6379], ["La", 0.43, 0.9211, 0.7656], ["O", 0.0679, 0.6578, 0.8362], ["O", 0.3556, 0.0598, 0.61], ["O", 0.6853, 0.5889, 0.8068], ["Tb", 0.1006, 0.0568, 0.7496], ["N", 0.9156, 0.3896, 0.6729], ["O", 0.6275, 0.8776, 0.8971], ["O", 0.4595, 0.3897, 0.7508], ["Tb", 0.0475, 0.2305, 0.6719], ["Tb", 0.2526, 0.0533, 0.851], ["La", 0.8533, 0.181, 0.8378], ["La", 0.4424, 0.8704, 0.5919], ["O", 0.7874, 0.9888, 0.9591], ["O", 0.6268, 0.7425, 0.596], ["O", 0.7402, 0.2816, 0.7526], ["O", 0.4386, 0.59, 0.8764], ["O", 0.4687, 0.8767, 0.6652], ["O", 0.1637, 0.9183, 0.7963], ["O", 0.1184, 0.8131, 0.5292], ["O", 0.7882, 0.6665, 0.5143], ["La", 0.4965, 0.4903, 0.9344], ["N", 0.8676, 0.3765, 0.991], ["Tb", 0.2435, 0.2095, 0.588], ["O", 0.4916, 0.5738, 0.5242], ["Tb", 0.9181, 0.8984, 0.6613], ["N", 0.5826, 0.3081, 0.5264], ["Tb", 0.5458, 0.4561, 0.5767], ["O", 0.7702, 0.0186, 0.5264], ["La", 0.6095, 0.1054, 0.9132], ["N", 0.8843, 0.3743, 0.432], ["Tb", 0.9171, 0.3989, 0.5999], ["O", 0.9327, 0.0472, 0.7882], ["O", 0.7771, 0.8024, 0.4448], ["Tb", 0.2591, 0.3863, 0.7313], ["O", 0.722, 0.5242, 0.954], ["La", 0.5968, 0.7033, 0.6642], ["O", 0.353, 0.1085, 0.796], ["Tb", 0.8659, 0.3822, 0.9254], ["La", 0.6082, 0.3854, 0.7023], ["La", 0.2372, 0.2494, 0.9393], ["N", 0.9484, 0.0623, 0.7003], ["O", 0.7468, 0.4843, 0.5767], ["N", 0.0794, 0.7876, 0.6642], ["O", 0.3483, 0.3842, 0.5799], ["Tb", 0.6334, 0.122, 0.4985], ["O", 0.4139, 0.8381, 0.521], ["O", 0.1273, 0.8994, 0.8865], ["Tb", 0.6878, 0.8863, 0.8318], ["Tb", 0.4093, 0.3742, 0.495], ["O", 0.8495, 0.7761, 0.8085], ["O", 0.1372, 0.1265, 0.4228], ["O", 0.9425, 0.5841, 0.7471], ["O", 0.5288, 0.0103, 0.455], ["La", 0.0802, 0.6796, 0.9092], ["O", 0.039, 0.2167, 0.6058], ["N", 0.8744, 0.0045, 0.8743], ["O", 0.8637, 0.6847, 0.8932], ["O", 0.1856, 0.0478, 0.9609], ["La", 0.4749, 0.6017, 0.8054], ["Tb", 0.918, 0.3789, 0.7472], ["La", 0.427, 0.8183, 0.8976], ["Tb", 0.1233, 0.403, 0.8422], ["O", 0.624, 0.6416, 0.4215], ["N", 0.2022, 0.5528, 0.6959], ["N", 0.9857, 0.5901, 0.6035], ["O", 0.5298, 0.7048, 0.9563], ["O", 0.3536, 0.726, 0.7562], ["N", 0.3683, 0.8761, 0.9732], ["Tb", 0.8112, 0.6862, 0.5784], ["La", 0.2849, 0.6468, 0.5276], ["O", 0.6321, 0.5783, 0.7199], ["O", 0.5123, 0.4929, 0.6449], ["O", 0.9234, 0.8785, 0.5944], ["O", 0.9418, 0.3917, 0.8146], ["O", 0.2258, 0.4545, 0.5075], ["Tb", 0.9913, 0.0077, 0.93], ["La", 0.1483, 0.6703, 0.7728], ["O", 0.6246, 0.1269, 0.9876], ["N", 0.4687, 0.2707, 0.9485], ["O", 0.0211, 0.9523, 0.4544], ["O", 0.3696, 0.8795, 0.4208], ["La", 0.7614, 0.0615, 0.7409], ["N", 0.3038, 0.7004, 0.6045], ["Tb", 0.383, 0.0941, 0.6761], ["O", 0.6644, 0.0833, 0.8146], ["La", 0.0886, 0.3139, 0.4874], ["O", 0.4967, 0.4657, 0.4477], ["O", 0.9186, 0.3133, 0.5328], ["O", 0.2973, 0.2692, 0.4506], ["La", 0.2764, 0.7698, 0.684], ["O", 0.2839, 0.4723, 0.9538], ["O", 0.5322, 0.1282, 0.7247], ["La", 0.758, 0.4165, 0.5017], ["Tb", 0.9967, 0.5911, 0.6771], ["Tb", 0.7651, 0.6973, 0.7516], ["O", 0.2381, 0.4864, 0.7928], ["O", 0.7121, 0.2294, 0.4526], ["La", 0.7511, 0.7674, 0.9426], ["O", 0.0112, 0.4743, 0.8927], ["N", 0.115, 0.6313, 0.9797], ["O", 0.6568, 0.8727, 0.76], ["O", 0.0923, 0.2673, 0.7417], ["La", 0.9721, 0.7491, 0.476], ["La", 0.2336, 0.9652, 0.4917], ["La", 0.5182, 0.2255, 0.7902], ["O", 0.2679, 0.9849, 0.7145], ["La", 0.9504, 0.073, 0.5544], ["O", 0.9722, 0.8135, 0.9595], ["La", 0.5994, 0.747, 0.4931], ["Tb", 0.9958, 0.8899, 0.8334], ["N", 0.2701, 0.2762, 0.666], ["Tb", 0.0986, 0.759, 0.5974], ["O", 0.8013, 0.7499, 0.6845], ["O", 0.7328, 0.2759, 0.891], ["O", 0.0229, 0.5569, 0.4518], ["O", 0.49, 0.8141, 0.8265], ["N", 0.1567, 0.1321, 0.5276]]}, "structure_after_r2scan": {"lattice_angstrom": [[10.88, 0.0, 0.0], [0.0, 10.88, 0.0], [0.0, 0.0, 33.338]], "sites_fractional": [["Si", 0.0311, 0.0158, 0.4096], ["Si", 0.2416, 0.2265, 0.4075], ["Si", 0.974, 0.4826, 0.4121], ["Si", 0.2665, 0.7681, 0.4087], ["Si", 0.4819, 0.9745, 0.4093], ["Si", 0.7798, 0.2716, 0.412], ["Si", 0.5327, 0.5201, 0.4058], ["Si", 0.7288, 0.7375, 0.4027], ["Si", 0.1245, 0.3767, 0.3713], ["Si", 0.3835, 0.1233, 0.3678], ["Si", 0.1289, 0.8745, 0.3665], ["Si", 0.3757, 0.6219, 0.3696], ["Si", 0.6394, 0.3748, 0.3677], ["Si", 0.8777, 0.1219, 0.3718], ["Si", 0.6196, 0.8762, 0.3648], ["Si", 0.8767, 0.6225, 0.3675], ["Si", 0.0004, 0.2493, 0.3285], ["Si", 0.2538, 0.0016, 0.326], ["Si", 0.0002, 0.7504, 0.3267], ["Si", 0.2489, 0.4984, 0.3281], ["Si", 0.5052, 0.2536, 0.3273], ["Si", 0.7526, 0.0028, 0.3275], ["Si", 0.4955, 0.7473, 0.3258], ["Si", 0.7529, 0.501, 0.3251], ["Si", 0.125, 0.125, 0.2856], ["Si", 0.375, 0.375, 0.2856], ["Si", 0.125, 0.625, 0.2856], ["Si", 0.375, 0.875, 0.2856], ["Si", 0.625, 0.125, 0.2856], ["Si", 0.875, 0.375, 0.2856], ["Si", 0.625, 0.625, 0.2856], ["Si", 0.875, 0.875, 0.2856], ["Si", 0.0, 0.0, 0.2448], ["Si", 0.25, 0.25, 0.2448], ["Si", 0.0, 0.5, 0.2448], ["Si", 0.25, 0.75, 0.2448], ["Si", 0.5, 0.0, 0.2448], ["Si", 0.75, 0.25, 0.2448], ["Si", 0.5, 0.5, 0.2448], ["Si", 0.75, 0.75, 0.2448], ["Si", 0.125, 0.375, 0.204], ["Si", 0.375, 0.125, 0.204], ["Si", 0.125, 0.875, 0.204], ["Si", 0.375, 0.625, 0.204], ["Si", 0.625, 0.375, 0.204], ["Si", 0.875, 0.125, 0.204], ["Si", 0.625, 0.875, 0.204], ["Si", 0.875, 0.625, 0.204], ["Si", 0.0, 0.25, 0.1632], ["Si", 0.25, 0.0, 0.1632], ["Si", 0.0, 0.75, 0.1632], ["Si", 0.25, 0.5, 0.1632], ["Si", 0.5, 0.25, 0.1632], ["Si", 0.75, 0.0, 0.1632], ["Si", 0.5, 0.75, 0.1632], ["Si", 0.75, 0.5, 0.1632], ["Si", 0.125, 0.125, 0.1224], ["Si", 0.375, 0.375, 0.1224], ["Si", 0.125, 0.625, 0.1224], ["Si", 0.375, 0.875, 0.1224], ["Si", 0.625, 0.125, 0.1224], ["Si", 0.875, 0.375, 0.1224], ["Si", 0.625, 0.625, 0.1224], ["Si", 0.875, 0.875, 0.1224], ["Si", 0.0022, 0.9982, 0.0815], ["Si", 0.2505, 0.2491, 0.0798], ["Si", 0.0001, 0.4992, 0.0798], ["Si", 0.2484, 0.752, 0.0819], ["Si", 0.4979, 0.001, 0.0808], ["Si", 0.7458, 0.253, 0.082], ["Si", 0.496, 0.5024, 0.0809], ["Si", 0.7475, 0.7521, 0.0812], ["Si", 0.1252, 0.3706, 0.0374], ["Si", 0.3717, 0.1204, 0.038], ["Si", 0.1301, 0.8787, 0.0397], ["Si", 0.3695, 0.6278, 0.0402], ["Si", 0.6141, 0.3727, 0.04], ["Si", 0.8742, 0.125, 0.0434], ["Si", 0.6181, 0.8709, 0.0393], ["Si", 0.8722, 0.6308, 0.0399], ["Si", 0.9689, 0.2637, 0.9995], ["Si", 0.2701, 0.9772, 0.9943], ["Si", 0.0254, 0.7341, 0.0007], ["Si", 0.2259, 0.526, 0.9983], ["Si", 0.5117, 0.2271, 0.9961], ["Si", 0.7318, 0.0209, 0.0042], ["Si", 0.4658, 0.7727, 0.9973], ["Si", 0.7634, 0.4789, 0.0037], ["O", 0.4312, 0.0283, 0.8849], ["O", 0.2113, 0.7397, 0.4534], ["Tb", 0.8624, 0.5808, 0.8338], ["O", 0.9982, 0.2111, 0.9532], ["N", 0.1748, 0.212, 0.8692], ["Tb", 0.2996, 0.4781, 0.6364], ["La", 0.4267, 0.9137, 0.764], ["O", 0.058, 0.6539, 0.837], ["O", 0.3504, 0.0547, 0.6097], ["O", 0.6777, 0.5887, 0.8048], ["Tb", 0.104, 0.0555, 0.7508], ["N", 0.9097, 0.3853, 0.6743], ["O", 0.6337, 0.8565, 0.8973], ["O", 0.4585, 0.3903, 0.7524], ["Tb", 0.045, 0.2282, 0.6724], ["Tb", 0.2594, 0.0381, 0.8515], ["La", 0.8553, 0.1767, 0.8411], ["La", 0.4353, 0.8639, 0.5912], ["O", 0.7884, 0.9764, 0.9611], ["O", 0.6176, 0.7289, 0.5954], ["O", 0.7392, 0.2795, 0.7542], ["O", 0.435, 0.5862, 0.8771], ["O", 0.4674, 0.8744, 0.6653], ["O", 0.1628, 0.9029, 0.7941], ["O", 0.1111, 0.8097, 0.5274], ["O", 0.7847, 0.6701, 0.5138], ["La", 0.5002, 0.4816, 0.935], ["N", 0.871, 0.3778, 0.9895], ["Tb", 0.239, 0.2054, 0.5873], ["O", 0.4846, 0.5764, 0.5217], ["Tb", 0.9147, 0.8978, 0.6602], ["N", 0.5797, 0.3081, 0.5277], ["Tb", 0.5403, 0.4674, 0.5761], ["O", 0.7594, 0.0148, 0.5287], ["La", 0.6117, 0.1075, 0.9141], ["N", 0.8826, 0.372, 0.4321], ["Tb", 0.9098, 0.3937, 0.5995], ["O", 0.9347, 0.0439, 0.7898], ["O", 0.7731, 0.8032, 0.4441], ["Tb", 0.2577, 0.3856, 0.731], ["O", 0.7142, 0.5241, 0.9582], ["La", 0.5925, 0.6982, 0.6642], ["O", 0.3485, 0.0996, 0.794], ["Tb", 0.8733, 0.4054, 0.9238], ["La", 0.6053, 0.3798, 0.7024], ["La", 0.2205, 0.2599, 0.9362], ["N", 0.9496, 0.0596, 0.7017], ["O", 0.743, 0.4848, 0.5766], ["N", 0.0739, 0.7851, 0.6632], ["O", 0.346, 0.3801, 0.5793], ["Tb", 0.6262, 0.1199, 0.4986], ["O", 0.4089, 0.8425, 0.52], ["O", 0.1322, 0.8889, 0.8866], ["Tb", 0.6804, 0.8874, 0.8323], ["Tb", 0.4049, 0.3732, 0.4956], ["O", 0.8409, 0.7747, 0.811], ["O", 0.1353, 0.1232, 0.4228], ["O", 0.9365, 0.5836, 0.7497], ["O", 0.5296, 0.0024, 0.4547], ["La", 0.0895, 0.6625, 0.9097], ["O", 0.0333, 0.2085, 0.6062], ["N", 0.8746, 0.995, 0.8759], ["O", 0.8668, 0.6131, 0.8989], ["O", 0.192, 0.0499, 0.9595], ["La", 0.4669, 0.5963, 0.8054], ["Tb", 0.9154, 0.3775, 0.7482], ["La", 0.4303, 0.8105, 0.8995], ["Tb", 0.1279, 0.3925, 0.8412], ["O", 0.6224, 0.6388, 0.4219], ["N", 0.1929, 0.5509, 0.6967], ["N", 0.9824, 0.5831, 0.6045], ["O", 0.5298, 0.6997, 0.9583], ["O", 0.3528, 0.7196, 0.7546], ["N", 0.3714, 0.8748, 0.9744], ["Tb", 0.8061, 0.6858, 0.5778], ["La", 0.2778, 0.6511, 0.5206], ["O", 0.6336, 0.5745, 0.7191], ["O", 0.504, 0.4908, 0.6456], ["O", 0.9194, 0.8761, 0.5939], ["O", 0.9385, 0.3886, 0.8184], ["O", 0.22, 0.4544, 0.5073], ["Tb", 0.9943, 0.9986, 0.9317], ["La", 0.1461, 0.6692, 0.7732], ["O", 0.6261, 0.1223, 0.9885], ["N", 0.4713, 0.263, 0.9482], ["O", 0.0147, 0.9527, 0.454], ["O", 0.3675, 0.8782, 0.4203], ["La", 0.7647, 0.063, 0.7417], ["N", 0.2985, 0.6979, 0.6065], ["Tb", 0.383, 0.0917, 0.6752], ["O", 0.6649, 0.0863, 0.8176], ["La", 0.0818, 0.3163, 0.4859], ["O", 0.5015, 0.4554, 0.4476], ["O", 0.9127, 0.3096, 0.5322], ["O", 0.2944, 0.2633, 0.4516], ["La", 0.2713, 0.7669, 0.6825], ["O", 0.2956, 0.4703, 0.9582], ["O", 0.5335, 0.1346, 0.7224], ["La", 0.749, 0.4147, 0.5005], ["Tb", 0.9893, 0.5897, 0.6771], ["Tb", 0.7596, 0.6988, 0.7514], ["O", 0.24, 0.4887, 0.7933], ["O", 0.7129, 0.224, 0.4531], ["La", 0.7521, 0.7522, 0.9431], ["O", 0.07, 0.4451, 0.9017], ["N", 0.1202, 0.6268, 0.9814], ["O", 0.6543, 0.8767, 0.7598], ["O", 0.0908, 0.2692, 0.7438], ["La", 0.967, 0.7473, 0.4738], ["La", 0.2294, 0.9694, 0.4891], ["La", 0.5152, 0.2192, 0.7891], ["O", 0.2658, 0.9826, 0.7131], ["La", 0.9456, 0.0704, 0.5526], ["O", 0.972, 0.8001, 0.9579], ["La", 0.5983, 0.7554, 0.4916], ["Tb", 0.9958, 0.8847, 0.8338], ["N", 0.2656, 0.2752, 0.6664], ["Tb", 0.0946, 0.7527, 0.5957], ["O", 0.8002, 0.7473, 0.6836], ["O", 0.7422, 0.2796, 0.8934], ["O", 0.0212, 0.5518, 0.453], ["O", 0.4827, 0.8128, 0.8259], ["N", 0.1548, 0.1302, 0.5271]]}, "definitions": "The barrier for holes is the channel's valence edge less the insulator's, and that for electrons is the insulator's conduction edge less the channel's. By our own rule, the glass's valence edge passes over one filled level for every 20 anions, which in oxides usually puts it 0.2 to 0.7 eV under the highest, and with nitrogen can put it further. Its conduction edge passes over up to as many empty levels that are spread over fewer than ten atoms.", "run_times": ["r²SCAN and HSE06 on the channel's crystal in our DFT code (8 atoms): 26 s on 16 vCPUs (Intel Xeon).", "melt, quench and vibrations of the glass with PET-MAD, 6 runs (95 atoms): 1,534 to 2,235 s each on 4 vCPUs (AMD EPYC).", "r²SCAN relaxation of the glass in our DFT code, 6 runs (95 atoms): 331 to 864 s each on 16 vCPUs (AMD EPYC, Intel Xeon).", "levels of the glass in our DFT code, once with HSE06 and twice with dielectric-dependent PBE0, 6 runs (95 atoms): 306 to 1,058 s each on 16 vCPUs (AMD EPYC, Intel Xeon).", "melt and quench of the insulator on the channel with PET-MAD, 10 runs (211 atoms): 550 to 1,166 s each on 16 vCPUs (AMD EPYC, Intel Xeon).", "r²SCAN relaxation of the stack in our DFT code, 10 runs (211 atoms): 179 to 381 s each on 16 vCPUs (AMD EPYC)."]}